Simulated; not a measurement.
{"formula": "CaAg3Au2", "space_group": "C2/m", "property": "orbital make-up of the electronic states", "method": {"name": "r²SCAN, with Löwdin's projections of the states", "program": "our DFT code", "known_error": "In our tests on 61 crystals, our DFT code and VASP agreed within 0.05 eV on a centre and 1 point on a share nine times in ten, but another choice of orbitals often changes a share by 10 to 60% of itself, and typically moves a centre by 0.1 eV, or by 0.3 for an early metal's d and 0.7 for a metal's p."}, "notes": ["Our DFT code projects the states on free atoms' orbitals, made orthogonal by Löwdin's method, and our own script averages over energy, so counts and shares are approximate.", "A shell's centre is the mean energy of the middle 80% of its filled states, over all its element's atoms, and its marks are the means around their 10% and 90% points. Its count includes its share of the bonds, so a formally empty shell has one too.", "Energies are from the Fermi level, and states are counted down to −12 eV. A shell may have gaps between its marks, so its centre is a mean and needn't be a level. Weight in a distant band can pull a mark far out, and the centre too.", "Densities of states are of both spins, and are converged to about 5%, except beside narrow peaks and in dips. Those at the Fermi level are averaged over about 0.1 eV, so beside a steep edge they take in its tail.", "The empty d shell of Ca is projected on for the shares, and not for the counts.", "The d shell of Ca is wide enough to take in part of the neighbours' states, so its weight at the Fermi level can be too high.", "These states are calculated without spin–orbit coupling, which would split Au 5d."], "caution": "Some of these results are doubtful; see the notes after them.", "structure": {"cell": {"a": 13.978, "b": 4.485, "c": 9.037, "beta": 122.14}, "sites": [["Ca", "4i", 0.1346, 0, 0.0096], ["Ag", "4i", 0.0584, 0, 0.3862], ["Ag", "4i", 0.2837, 0, 0.4463], ["Ag", "4i", 0.4221, 0, 0.3071], ["Au", "4i", 0.2111, 0, 0.7499], ["Au", "4i", 0.4339, 0, 0.8187]], "relaxed_in": "r²SCAN", "starting_structure": "a calculated one from the Alexandria database"}, "values": {"filled_shells": {"Ag 4d": {"electrons_per_atom": 9.9, "centre_eV": -4.72, "lower_mark_eV": -6.1, "upper_mark_eV": -3.4}, "Au 5d": {"electrons_per_atom": 9.8, "centre_eV": -4.48, "lower_mark_eV": -5.9, "upper_mark_eV": -3.1}}, "states_at_the_fermi_level_per_eV_per_atom": 0.28, "mean_states_per_eV_per_atom_in_ranges_from_the_fermi_level": {"−1.5 to 0 eV": 0.26, "−0.3 to 0 eV": 0.29, "0 to 0.3 eV": 0.29, "0 to 1.5 eV": 0.35}, "shares_at_the_fermi_level_percent": {"Ca 3d": 17, "Ag 4d": 6, "Au 5d": 6, "the rest": 70}, "states_at_the_fermi_level_per_eV_per_atom_of_its_element": {"Ca 3d": 0.29, "Ag 4d": 0.035, "Au 5d": 0.05}}, "ground_state": {"method": "r²SCAN", "program": "our DFT code", "energy_above_hull_meV_per_atom": 61, "magnetic_order": "none"}, "notes_on_the_results": {"notes": ["Within 1.5 eV of the Fermi level the density of states, per eV and atom and averaged over about 0.1 eV, is highest (0.41) at +1.15 eV. Within 1.5 eV of the Fermi level it is lowest (0.21) at −1.00 eV.", "The rest of the states lies in shells that aren't named, such as most elements' outer s, or in no orbital, as between the atoms. At the Fermi level it is so large that the named shells are a poor description. Most metals' empty p shells aren't projected on, so their neighbours' counts and shares take in part of that weight."]}, "run_times": {"this_property": ["Our DFT code, r²SCAN single point with density of states, 2 runs (12 atoms, 9×9×9 k-mesh, 16×16×16 k-mesh for the density of states): 3.1 to 4.2 min each on 16 vCPUs (Intel Xeon).", "Of these, the runs added for the analysis of the shells (methods run: r²SCAN) used 50 vCPU-minutes.", "Of these, the runs added for the analysis of the Fermi level (methods run: r²SCAN) used 68 vCPU-minutes.", "A calculation may also rest on runs that weren't added for it."]}}